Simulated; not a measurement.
{"material": "amorphous SiO₂/largely crystalline HfO₂ with an oxide layer of 75% Mg and 25% W", "family": "dipole layers between amorphous silica and largely crystalline hafnia", "design": {"dopant": "Mg", "codopant": "W", "share": 25}, "added_cations_1e14_per_cm2": {"Mg": 5.44, "W": 1.81}, "method": "Learned potentials made this structure. NEP89 quenched the two films, and PET-MAD relaxed them, and then, with every mass set to 25 u, melted the middle of the stack at 5000 K, held it at 3200 K for 4.5 ps, cooled it to 1400 K in 9 ps and then to 100 K, and relaxed it. r²SCAN at 500 eV (PAW, Γ point, dipole correction) then relaxed it for up to 12 steps, towards 0.12 eV/Å. Atoms tagged 0 stayed where the potentials put them, and those tagged 2 moved as one body. The undoped stacks' and crystalline oxides' values were calculated beforehand in the DFT code, with the same PAW files. A threshold shift is the vacuum step of a blank, which is the same stack with a layer of HfO₂, less this stack's.", "check_against_measurements": "This method missed its check: for six elements, differences between mean shifts were 0.32 V off, where 0.25 was allowed and predicting no change gives 0.44. That supports a large change's direction, and not its size. The other quantities are unchecked. No measured shift was compared for W.", "limits": "There is no silicon channel, gate metal or fixed charge, and the layer was put at the interface by hand. The potentials have no explicit long-range electrostatics. PET-MAD's energies favour large dipoles more than r²SCAN's do, so it probably exaggerates differences between layers. The slab's free faces can set its gap. The melt's height is fixed by an assumed volume for each oxide, which the added thickness mostly repeats.", "note": "This is one small glass. Its step scatters from glass to glass by 0.6 to 1.2 V, depending on the layer, so only the mean of many is a prediction. A state's shares are as the DFT code divides it among the atoms, and another division would give other shares.", "zero_of_the_shifts": "The blank only adds HfO₂ to HfO₂, which should shift nothing, yet its vacuum step lies 0.26 ± 0.05 V from that of the stack with no layer, for an unknown cause. So the zero of these shifts is unsure by about that much, and those from the blank were mostly more negative than the measured ones. This layer's mean shift is negative from the blank and positive from the stack with no layer, so the calculation doesn't show which way it moves a threshold.", "threshold_shift_of_all_cells_V": {"mean": -0.252, "standard_error": 0.067, "cells": 127, "mean_from_the_stack_with_no_layer": 0.016}, "r2SCAN": {"vacuum_step_hafnia_less_silica_eV": -0.65, "slab_gap_eV": 3.818, "highest_filled_state_shares": {"O": 0.94, "Si": 0.0, "Hf": 0.04, "Mg": 0.02, "W": 0.0}, "lowest_empty_state_shares": {"O": 0.39, "Si": 0.0, "Hf": 0.08, "Mg": 0.02, "W": 0.5}, "threshold_shift_V": -0.357, "largest_force_left_eV_per_angstrom": 0.098, "dopants": {"Mg": {"effective_coordination_number": 4.0, "oxygen_bond_angstrom": 2.005, "share_of_its_oxygens_on_Si": 0.35, "share_of_its_oxygens_on_Hf": 0.65}, "W": {"effective_coordination_number": 4.34, "oxygen_bond_angstrom": 1.816, "share_of_its_oxygens_on_Si": 0.0, "share_of_its_oxygens_on_Hf": 0.56}}, "Si_O_Si_bridges": 44, "oxygens_on_one_Si": 8, "O_O_bonds": 0}, "structure_from_the_learned_potentials": {"cell_angstrom": [10.5, 10.5, 29.0], "elements": "O Si O Si O O O O O O Si O Si O O O O Si O Si O O O Si O O Si O O O O Si Si Si O O Si O Si O O O O O O O Si Si Si O Si O Si Si O Si O O O O Si O Si Si O O O O O O Si O O Hf O O Hf Hf Hf Hf O Hf O O Hf O Hf Hf Hf Hf O Hf O O O Hf O O Hf Hf O O O O O O O O O O O Hf Hf O O O O O Hf O Hf Hf O Hf Hf O O O Hf O O O O O O O Hf O O O O O O O O O Mg Mg O W O O O O Mg O Mg O O W O O Mg Mg", "tags": "01110011101001001010010001100110000011100011000111010000011110111111101121121222211212222111122112211222212212121121222121121112222112111112121111111111111111111111", "positions_angstrom": [[3.092, 1.121, 7.738], [0.99, 7.56, 13.087], [7.375, 4.367, 10.095], [7.076, 9.833, 11.251], [2.183, 6.984, 5.947], [3.866, 6.94, 7.987], [1.857, 2.246, 9.728], [9.827, 7.759, 10.413], [6.561, 1.979, 10.133], [9.058, 6.115, 8.656], [5.659, 1.648, 11.471], [5.565, 9.463, 7.58], [1.804, 0.98, 8.703], [1.742, 6.141, 12.57], [3.583, 2.873, 5.924], [0.832, 9.074, 6.585], [9.177, 2.458, 10.626], [8.568, 6.41, 7.146], [4.164, 2.228, 11.174], [7.041, 9.083, 8.141], [3.903, 4.361, 8.221], [9.881, 7.362, 12.923], [1.005, 6.893, 8.258], [4.42, 4.039, 6.707], [9.868, 6.897, 6.256], [2.726, 2.162, 15.196], [9.402, 1.284, 11.731], [9.535, 0.22, 5.577], [8.294, 2.97, 8.206], [2.031, 0.998, 12.073], [5.603, 10.485, 11.516], [8.001, 0.454, 6.11], [0.483, 0.132, 6.312], [3.167, 1.306, 6.133], [6.786, 10.088, 5.372], [8.024, 4.979, 6.523], [1.75, 5.182, 11.252], [5.658, 4.925, 12.076], [2.973, 3.602, 15.896], [7.524, 7.674, 7.387], [7.779, 2.079, 5.931], [0.487, 0.898, 7.759], [7.115, 9.179, 9.756], [1.853, 4.773, 15.697], [7.997, 10.326, 7.639], [5.934, 3.531, 6.913], [3.774, 6.914, 6.343], [7.862, 2.902, 9.766], [2.565, 2.291, 11.191], [1.528, 8.805, 12.147], [7.532, 3.424, 6.855], [5.428, 6.044, 9.764], [3.947, 5.738, 9.094], [5.308, 9.598, 5.983], [4.627, 8.132, 5.631], [0.841, 7.464, 6.734], [4.285, 0.281, 5.565], [6.181, 2.278, 12.884], [7.939, 0.6, 11.839], [1.942, 10.189, 9.754], [1.369, 10.173, 11.29], [4.343, 5.45, 5.879], [10.376, 6.572, 9.424], [6.511, 5.479, 10.841], [0.394, 5.377, 10.403], [4.406, 6.994, 14.033], [2.033, 3.692, 11.834], [2.918, 5.697, 10.296], [10.317, 0.082, 11.156], [1.712, 0.873, 5.5], [8.805, 7.538, 11.707], [9.787, 1.74, 13.221], [3.657, 3.144, 21.621], [3.38, 0.346, 16.101], [7.681, 2.234, 17.347], [8.858, 8.391, 23.576], [6.152, 0.85, 17.648], [10.154, 3.14, 23.204], [2.243, 8.392, 22.103], [4.906, 3.14, 23.206], [6.378, 10.14, 21.814], [7.702, 5.028, 16.156], [4.277, 8.981, 15.831], [8.907, 6.639, 21.618], [8.64, 9.918, 19.511], [8.857, 1.393, 23.576], [10.154, 6.639, 23.204], [10.156, 10.139, 23.205], [7.492, 1.39, 22.1], [0.552, 6.091, 16.791], [2.261, 4.699, 19.961], [3.841, 3.283, 19.395], [3.276, 3.312, 17.467], [8.906, 10.139, 21.619], [3.609, 8.393, 23.579], [6.224, 6.408, 18.841], [0.037, 5.578, 18.704], [3.608, 4.897, 23.58], [2.242, 4.893, 22.104], [3.151, 6.652, 19.309], [5.322, 1.053, 15.922], [0.799, 4.89, 23.626], [3.608, 1.393, 23.578], [8.858, 4.892, 23.577], [1.129, 6.642, 21.815], [10.236, 7.888, 16.586], [8.908, 3.14, 21.618], [6.051, 8.389, 23.624], [5.616, 2.41, 19.021], [6.38, 3.14, 21.815], [9.582, 2.973, 18.601], [4.906, 10.139, 23.205], [5.826, 4.165, 13.866], [7.545, 8.174, 19.996], [6.05, 1.39, 23.627], [2.322, 6.86, 17.529], [1.129, 3.14, 21.817], [1.129, 10.142, 21.816], [7.493, 4.89, 22.1], [6.627, 5.866, 14.701], [2.241, 1.392, 22.104], [9.205, 6.838, 19.513], [1.497, 7.46, 14.605], [7.492, 8.391, 22.101], [2.881, 10.172, 19.316], [7.682, 5.136, 20.015], [10.083, 8.538, 19.522], [3.657, 10.141, 21.62], [4.905, 6.639, 23.204], [6.378, 6.64, 21.813], [3.658, 6.643, 21.62], [4.444, 0.075, 18.256], [4.706, 5.119, 19.389], [0.8, 8.39, 23.628], [8.015, 6.834, 17.768], [7.736, 1.255, 19.967], [7.591, 3.216, 19.204], [2.478, 1.57, 19.914], [10.019, 0.332, 18.2], [0.8, 1.39, 23.628], [2.08, 10.099, 17.523], [6.05, 4.889, 23.626], [4.791, 7.712, 19.146], [2.312, 8.374, 20.025], [7.477, 9.841, 17.834], [6.96, 8.477, 15.203], [0.523, 3.828, 19.58], [2.823, 5.933, 14.399], [7.372, 3.432, 14.924], [5.4, 7.626, 15.387], [7.739, 6.387, 11.394], [1.879, 10.28, 14.92], [5.434, 6.636, 16.879], [0.305, 2.294, 16.146], [7.862, 1.679, 14.153], [4.136, 4.291, 14.915], [1.374, 8.819, 16.125], [9.594, 5.056, 15.945], [7.795, 8.715, 12.156], [9.488, 1.612, 17.077], [8.752, 0.67, 15.692], [6.778, 4.523, 17.818], [8.385, 8.533, 16.59], [0.994, 1.438, 14.378]]}, "structure_after_r2SCAN": {"cell_angstrom": [10.5, 10.5, 29.0], "elements": "O Si O Si O O O O O O Si O Si O O O O Si O Si O O O Si O O Si O O O O Si Si Si O O Si O Si O O O O O O O Si Si Si O Si O Si Si O Si O O O O Si O Si Si O O O O O O Si O O Hf O O Hf Hf Hf Hf O Hf O O Hf O Hf Hf Hf Hf O Hf O O O Hf O O Hf Hf O O O O O O O O O O O Hf Hf O O O O O Hf O Hf Hf O Hf Hf O O O Hf O O O O O O O Hf O O O O O O O O O Mg Mg O W O O O O Mg O Mg O O W O O Mg Mg", "tags": "01110011101001001010010001100110000011100011000111010000011110111111101121121222211212222111122112211222212212121121222121121112222112111112121111111111111111111111", "positions_angstrom": [[3.092, 1.121, 7.738], [0.912, 7.591, 13.032], [7.276, 4.309, 10.081], [7.018, 9.816, 11.246], [2.183, 6.984, 5.947], [3.866, 6.94, 7.987], [1.805, 2.266, 9.694], [9.784, 7.768, 10.387], [6.523, 1.899, 10.058], [9.058, 6.115, 8.656], [5.594, 1.629, 11.396], [5.565, 9.463, 7.58], [1.804, 0.98, 8.703], [1.681, 6.181, 12.531], [3.583, 2.873, 5.924], [0.832, 9.074, 6.585], [9.119, 2.437, 10.582], [8.568, 6.41, 7.146], [4.119, 2.22, 11.056], [7.041, 9.083, 8.141], [3.903, 4.361, 8.221], [9.812, 7.351, 12.88], [1.005, 6.893, 8.258], [4.42, 4.039, 6.707], [9.868, 6.897, 6.256], [2.467, 2.306, 15.022], [9.342, 1.286, 11.696], [9.535, 0.22, 5.577], [8.294, 2.97, 8.206], [2.014, 1.013, 12.024], [5.547, 10.47, 11.504], [8.001, 0.454, 6.11], [0.483, 0.132, 6.312], [3.167, 1.306, 6.133], [6.786, 10.088, 5.372], [8.024, 4.979, 6.523], [1.737, 5.199, 11.239], [5.536, 4.945, 11.998], [2.71, 3.728, 15.747], [7.524, 7.674, 7.387], [7.779, 2.079, 5.931], [0.487, 0.898, 7.759], [7.092, 9.178, 9.746], [1.62, 4.911, 15.542], [7.997, 10.326, 7.639], [5.934, 3.531, 6.913], [3.774, 6.914, 6.343], [7.803, 2.864, 9.739], [2.526, 2.306, 11.152], [1.477, 8.807, 12.088], [7.532, 3.424, 6.855], [5.435, 6.071, 9.71], [3.947, 5.738, 9.094], [5.308, 9.598, 5.983], [4.627, 8.132, 5.631], [0.841, 7.464, 6.734], [4.285, 0.281, 5.565], [6.092, 2.315, 12.785], [7.898, 0.568, 11.826], [1.923, 10.191, 9.737], [1.342, 10.195, 11.273], [4.343, 5.45, 5.879], [10.37, 6.58, 9.421], [6.463, 5.465, 10.81], [0.384, 5.378, 10.384], [4.208, 7.174, 13.775], [2.027, 3.71, 11.81], [2.915, 5.704, 10.289], [10.287, 0.099, 11.157], [1.712, 0.873, 5.5], [8.746, 7.518, 11.666], [9.665, 1.85, 13.155], [3.236, 3.357, 21.405], [3.14, 0.485, 15.927], [7.406, 2.438, 17.161], [8.436, 8.603, 23.36], [5.854, 1.09, 17.475], [9.733, 3.352, 22.988], [1.822, 8.605, 21.887], [4.485, 3.353, 22.989], [5.957, 10.353, 21.598], [7.486, 5.24, 16.003], [4.106, 9.206, 15.55], [8.486, 6.852, 21.402], [8.265, 10.098, 19.313], [8.436, 1.605, 23.36], [9.733, 6.852, 22.988], [9.734, 10.352, 22.989], [7.07, 1.602, 21.884], [0.29, 6.273, 16.555], [1.916, 4.92, 19.75], [3.513, 3.5, 19.224], [2.949, 3.439, 17.32], [8.485, 10.351, 21.402], [3.187, 8.605, 23.363], [5.857, 6.652, 18.603], [-0.297, 5.791, 18.483], [3.187, 5.109, 23.364], [1.821, 5.106, 21.888], [2.795, 6.878, 19.126], [5.039, 1.334, 15.755], [0.377, 5.103, 23.41], [3.187, 1.606, 23.362], [8.437, 5.104, 23.36], [0.708, 6.854, 21.599], [9.934, 8.05, 16.352], [8.487, 3.353, 21.401], [5.63, 8.602, 23.408], [5.286, 2.662, 18.821], [5.958, 3.352, 21.599], [9.251, 3.176, 18.459], [4.484, 10.352, 22.989], [5.631, 4.205, 13.793], [7.141, 8.354, 19.754], [5.629, 1.602, 23.41], [2.013, 7.087, 17.332], [0.708, 3.353, 21.6], [0.708, 10.355, 21.6], [7.071, 5.102, 21.884], [6.355, 5.976, 14.542], [1.82, 1.604, 21.888], [8.837, 7.001, 19.299], [1.354, 7.53, 14.566], [7.07, 8.603, 21.885], [2.592, 10.376, 19.134], [7.296, 5.364, 19.803], [9.684, 8.709, 19.321], [3.236, 10.354, 21.404], [4.484, 6.852, 22.988], [5.957, 6.852, 21.597], [3.236, 6.856, 21.404], [4.149, 0.286, 18.048], [4.36, 5.353, 19.162], [0.379, 8.603, 23.412], [7.692, 7.024, 17.522], [7.334, 1.446, 19.741], [7.252, 3.438, 19.01], [2.132, 1.769, 19.705], [9.732, 0.535, 18.128], [0.379, 1.602, 23.412], [1.807, 10.269, 17.345], [5.629, 5.102, 23.41], [4.42, 7.954, 18.928], [1.931, 8.592, 19.813], [7.173, 10.052, 17.601], [6.769, 8.625, 14.922], [0.224, 4.036, 19.329], [2.722, 6.056, 14.356], [7.222, 3.585, 14.784], [5.192, 7.815, 15.125], [7.72, 6.331, 11.359], [1.616, 10.398, 14.775], [5.106, 6.873, 16.645], [0.099, 2.471, 16.128], [7.732, 1.835, 14.027], [3.927, 4.409, 14.826], [1.109, 8.967, 16.013], [9.372, 5.157, 15.778], [7.712, 8.669, 12.124], [9.223, 1.797, 16.978], [8.565, 0.84, 15.562], [6.468, 4.727, 17.597], [8.117, 8.754, 16.366], [0.726, 1.578, 14.376]]}, "run_times": ["melt and quench of 2 cells with the learned potential PET-MAD, 64 runs (164 atoms): 1,999 to 5,488 s each on 4 vCPUs (AMD EPYC, Intel Xeon).", "r²SCAN relaxation, 128 runs (164 atoms): 104 to 896 s each on 16 vCPUs (AMD EPYC, Intel Xeon).", "HSE06 single point, 4 runs (164 atoms): 408 to 715 s each on 16 vCPUs (AMD EPYC, Intel Xeon)."]}